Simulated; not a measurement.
{"formula": "Mg3Sb2", "space_group": "P-3m1", "property": "relaxed structure and ground state", "method": {"name": "LAK", "program": "VASP 6.6.1", "in_general": "The crystal is relaxed with density functional theory in VASP, a plane-wave PAW code, using LAK, a meta-GGA functional, with spin. DFT starts from a learned potential's guess (PET-MAD or PET-OMat) where that lies near the starting structure, and from the starting structure too where the guess goes far. A few collinear magnetic orders are tried wherever a moment survives, and the relaxation keeps the starting symmetry unless such an order lowers it. All this is at 0 K, for perfectly ordered crystals, without zero-point energy, spin–orbit coupling, a Hubbard U or long-range dispersion forces. VASP gives the energies, forces and stresses, and our own optimiser moves the atoms and the cell, with the stress corrected for the finite cutoff."}, "values": {"volume_Å3_per_atom": 26.9, "density_g_per_cm3": 3.91, "formation_energy_eV_per_atom": -0.327, "band_gap_eV": 0.41, "least_direct_gap_eV": 1.66, "magnetic_order": "none"}, "structure": {"cell": {"a": 4.611, "c": 7.305}, "sites": [["Mg", "1a", 0, 0, 0], ["Mg", "2d", "1/3", "2/3", 0.3695], ["Sb", "2d", "1/3", "2/3", 0.7717]], "relaxed_in": "LAK", "starting_structure": "a measured one from the Crystallography Open Database", "before_relaxation": {"space_group": "P-3m1", "cell": {"a": 4.573, "c": 7.229}, "sites": [["Mg", "1a", 0, 0, 0], ["Mg", "2d", "1/3", "2/3", 0.37], ["Sb", "2d", "1/3", "2/3", 0.765]]}}, "measured": ["Measured at an unlisted temperature: a = 4.573 Å and c = 7.229 Å (Zeitschrift für Physikalische Chemie, Abteilung B: Chemie der Elementarprozesse, Aufbau der Materie 21, 138, 1933; COD 1539534). Cells that old were often given in kX units, and so may be 0.2% too short. The relaxed volume is 2.7% larger. In the measured cell, the relaxed fractional coordinates put every atom within 0.05 Å of its measured place."], "notes_on_the_results": {"notes": ["Relaxed Mg₃Sb₂: space group P-3m1, 5 atoms in the primitive cell, 26.90 Å³ per atom, 3.91 g/cm³", "Neighbours: Mg1 has 6 Sb at 3.14 Å [octahedron, angles 86 to 94°]. Mg2 has 4 Sb (3 at 2.86 and 1 at 2.94 Å) and 3 Mg at 3.27 Å. Sb has 7 Mg (3 at 2.86, 1 at 2.94 and 3 at 3.14 Å).", "Formation energy: −0.327 eV per atom, from hcp Mg (space group P6_3/mmc) and rhombohedral Sb (space group R-3m).", "Magnetism: no moments survive from a start with parallel spins.", "Band gap (LAK): 0.41 eV, indirect, from Γ to a point near k = (0.42, 0, 0.34). The least direct gap is 1.66 eV, at M. Here k is in the reciprocal axes of the conventional cell."]}, "run_times": {"this_calculation": ["VASP, LAK single point, 2 runs (5 atoms): 79 s (48 k-points, spin-polarised, light settings) and 1.7 min (196 k-points) on 4 vCPUs (AMD EPYC).", "The learned potential PET-OMat, finite-difference Hessian to precondition DFT's relaxation (5 atoms): 13 s on 4 vCPUs (Intel Xeon).", "VASP, LAK relaxation (5 atoms, 100 k-points, 3 steps): 3.4 min on 4 vCPUs (AMD EPYC).", "VASP, LAK single point with band energies (5 atoms, 196 k-points, bands at 206 k-points): 7.7 min on 4 vCPUs (AMD EPYC).", "Together these used 57 vCPU-minutes."]}}